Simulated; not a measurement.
{"formula": "MnSb2O4", "space_group": "P4_2/mbc", "property": "relaxed structure and formation energy", "method": {"name": "r²SCAN+U (U = 1.7 eV on Mn)", "program": "dft", "known_error": "On oxides and halides with a U in our tests, it missed measured formation enthalpies by 0.03 eV per atom and volumes by 1% on average. Its competing phases and elements may have used any of our builds. Put on one zero, their energies agreed within 0.13 meV per atom in nine of ten, but about one magnetic run in fifty ended in another state."}, "notes": ["A learned potential took the relaxation's first steps, and DFT finished it. No distortion of lower symmetry was looked for, except any that an order of spins or orbitals brings, so the crystal may be unstable against one.", "The values with spin–orbit coupling rest on a further run, with no atom moved and the spins started along c. All the others leave it out.", "The hull is built from a list of measured and predicted phases of these elements, in the same method. Most of those were relaxed by a learned potential and then loosely by DFT, which in a few left the potential's cell as it was.", "The energies of the metals with a U, and of O₂, F₂ and Cl₂, each have a shift that is fitted to measured formation enthalpies.", "A label such as O1 counts that element's sites, in the structure's order.", "The formation energy is relative to Mn's fitted energy, rhombohedral Sb and O₂'s fitted energy.", "Our list of phases has no other structure of this formula, so none was compared.", "In our tests on oxides of divalent Mn or Ni, the gap in r²SCAN with a U was mostly too narrow, by up to 1.8 eV.", "r²SCAN+U can choose the wrong magnetic order, or give one to a crystal that really has none."], "values": {"formation_energy_eV_per_atom": -1.671, "energy_above_hull_meV_per_atom": 0, "band_gap_eV": 1.89, "gap_is_direct": false, "least_direct_gap_eV": 1.9, "density_g_per_cm3": 5.22, "volume_Å3_per_atom": 16.48, "magnetic_order": "antiferromagnetic", "kind_of_order_is_decided_in_this_method": true, "net_moment_μB_per_formula_unit": 0.0, "formation_energy_with_spin_orbit_eV_per_atom": -1.662, "band_gap_with_spin_orbit_eV": 1.88, "dimensions_of_bonding": 3, "is_polar": false, "nearest_neighbours_Å": {"Sb–O": 1.94, "Mn–O": 2.15}, "neighbours": {"Mn": "6 O (4 at 2.15 and 2 at 2.23 Å) [MnO₆ octahedron, angles 83 to 97°]", "Sb": "3 O (1 at 1.94 and 2 at 2.01 Å) [SbO₃ trigonal pyramid]", "O1": "2 Sb at 2.01 Å (124° apart) and 1 Mn at 2.23 Å", "O2": "1 Sb at 1.94 Å and 2 Mn at 2.15 Å"}, "shortest_distances_of_other_pairs_Å": {"Mn–Mn": 3.0, "Mn–Sb": 3.5, "Sb–Sb": 3.55}, "lowest_mixture_of_other_formulas": [{"formula": "Sb2O3", "space_group": "Fd-3m", "share_of_atoms": 0.571, "formation_energy_eV_per_atom": -1.495, "structure_is_from": "the Materials Project"}, {"formula": "Mn5SbO8", "space_group": "R-3m", "share_of_atoms": 0.4, "formation_energy_eV_per_atom": -1.957, "structure_is_by_analogy": true}, {"formula": "Sb", "share_of_atoms": 0.029}], "energy_above_that_mixture_meV_per_atom": -34}, "measured": ["The measured magnetic order is antiferromagnetic, in an A-type pattern, at 5 K, by neutron diffraction, on a powder (Cumby et al., Journal of Materials Chemistry C, 2016).", "The measured ordered moment of its Mn atoms is 4.32 μB, at 5 K, by neutron diffraction, on a powder (Cumby et al., Journal of Materials Chemistry C, 2016).", "The measured Néel temperature is 55 K (quoted by Cumby et al., Journal of Materials Chemistry C, 2016).", "The measured Weiss temperature is −190 K, from the magnetic susceptibility, on a polycrystal (Cumby et al., Journal of Materials Chemistry C, 2016).", "A real order can be non-collinear, or repeat over a longer distance than any of the few arrangements that are calculated.", "An ordered moment that is measured by neutrons includes the orbital part, and in an antiferromagnet is lowered by zero-point fluctuations of the spins, while a calculated one is the spin within a sphere.", "Measured: band gap 2.65 eV (optical band gap).", "Measured: density 5.31 g/cm³ (Pb3O4 type, X-ray density)."], "structure": {"cell": {"a": 8.763, "c": 6.007}, "sites": [["Mn", "4d", 0, 0.5, 0.25], ["Sb", "8h", 0.1676, 0.18, 0], ["O", "8g", 0.18, 0.68, 0.25], ["O", "8h", 0.1438, 0.3999, 0]], "relaxed_in": "r²SCAN+U (U = 1.7 eV on Mn)", "before_relaxation": {"source": "a calculated one from the Materials Project", "space_group": "P4_2/mbc", "cell": {"a": 8.684, "c": 6.012}, "sites": [["Mn", "4d", 0, 0.5, 0.25], ["Sb", "8h", 0.1668, 0.1785, 0], ["O", "8g", 0.1792, 0.6792, 0.25], ["O", "8h", 0.1449, 0.4017, 0]]}}, "notes_on_the_results": {"notes": ["Through its 6 O, Mn shares edges with 2 Mn, and corners with 8 Sb. Through its 3 O, Sb shares corners with 4 Mn and 2 Sb (Sb–O–Sb 124°).", "The relaxed crystal is itself among the listed phases, one from the Materials Project, and the Materials Project or the COD lists a sample in its space group.", "Occupations of the d shells' natural orbitals, out of 1 for each spin, with U = 1.7 eV on Mn: Mn, majority 1.00 × 2, 0.99 × 2, 0.98 and minority 0.10, 0.08, 0.04, 0.03, 0.02.", "The band gap is indirect, from M to Γ. The least direct gap lies at Γ."]}, "run_times": {"relaxation_and_ground_state": ["The learned potential PET-OMat, first guess at the structure, which DFT may not use (28 atoms): 15 s on 4 vCPUs (Intel Xeon).", "r²SCAN+U single point, 8 runs (28 atoms, spin-polarised): from 17 s to 37 s (both of those: 24 k-points, light settings) on 4 vCPUs (AMD EPYC), summing to 3.6 min.", "r²SCAN+U single point, 7 runs (spin-polarised): from 13 s to 33 s (both of those: 28 atoms, 90 k-points) on 16 vCPUs, summing to 2.3 min.", "r²SCAN+U relaxation, 2 runs (28 atoms, 24 k-points, spin-polarised): 20 s (7 steps) and 27 s (5 steps) on 16 vCPUs.", "r²SCAN+U single point with band energies, 3 runs (28 atoms, spin-polarised): from 18 s (16 k-points, bands at 12 k-points) to 93 s (90 k-points, bands at 59 k-points) on 16 vCPUs, summing to 2.6 min.", "r²SCAN+U+SOC single point with band energies (28 atoms, 16 k-points, bands at 12 k-points): 2.9 min on 16 vCPUs (AMD EPYC).", "Together these used 2.6 vCPU-hours."]}}